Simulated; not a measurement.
{"series": "Selective deposition: InMe₃ [trimethylindium] on each surface", "what_changes": "the surface", "about": "These values are gathered from the members' own records, and the series may have further members that aren't given here. A pair of members is compared in the methods that have both. The methods disagree on it if two put it in opposite orders, each by more than any stated margin, and it's otherwise too close to tell if one is within that margin. Signs are counted likewise. A percentage is null where the mean size is within the margin. Agreement between methods doesn't show that they're right.", "quantities": [{"quantity": "the whole molecule's adsorption energy, in eV", "methods_and_checks": ["Plane-wave PAW DFT on slabs in the DFT code. Learned potentials proposed the structures, r²SCAN+rVV10 converged them, and any other method is a single point on those. Energies have no zero-point terms. The fastest of the searched reactions is taken for each member, by transition-state theory at 250 °C and 10 Pa, so its sort can change along the series. No rate can exceed the gas's collisions with a site. A star marks what is bound to the surface, and an amorphous face is one small patch, whose sites may not be typical. A product can fall back until its by-product leaves, or until a further step uses it up, which is assumed to take a second. An H atom that splits off an arriving molecule on a metal is assumed not to return. This method's transition states missed our check against measurements: r²SCAN+rVV10 put 18 of 19, mostly of small molecules on silicon and metals, lower against the gas than experiments do, and was off by 0.38 eV on average (76% of their mean size, or 3.7 decades in a rate at 250 °C), and rev-vdW-DF2 by 0.30 eV (59%). A second check judged r²SCAN+rVV10's mean errors by pass marks that we fixed beforehand. Its measurements are mostly of small molecules, and its desorptions mostly of weakly bound ones, near 200 K. The 55 free-energy barriers to desorption from metals were 22% off, mostly too high, which passes, but is no better than guessing one value for all (rev-vdW-DF2 was 30% off, mostly too low, and misses). Without Au and Ag r²SCAN+rVV10's error is 32%, which would miss. The 31 on bare oxides and graphite were 18% off, which passes (rev-vdW-DF2 was 29% off, and misses). The 20 prefactors of desorption were 1.5 decades off, mostly too high, which only just passes, but is no better than guessing one value for all. The 16 free-energy barriers to a first reaction on metals were 26% off, mostly too low, which misses (rev-vdW-DF2 was 26% off, mostly too low, and misses). The 14 free-energy barriers to a layer's decomposition on metals were 51% off, mostly too high, which misses, and is no better than guessing one value for all (rev-vdW-DF2 was 50% off, and misses). The worst was four times too high, in a perfect layer that left its fragments no free site, and 3 more layers gave no value. The 10 chances that a precursor reacts at a collision were 4.2 decades off, too high in 8, which misses, and is no better than guessing one value for all (rev-vdW-DF2 was 4.0 decades off, too high in 8, and misses). About half of those references are our estimates from the dose that saturates a face, whereas the calculation is for its best site. The 12 chances that H₂ or CH₄ reacts at a collision with a metal were 1.6 decades off, too high in 12, which passes (rev-vdW-DF2 was 1.0 decades off, too high in 10, and passes). The 43 full layers' densities were 27% off, which misses. On metals the outcome was right for 42 of 43 molecules that react on heating, and 18 of 27 that leave whole, which misses. Another 5 of its slowest cases hadn't ended. No rate was checked for a precursor of Mo, Ru or Hf, on a native oxide, or for any precursor on a layer. These are calculated steps on ideal slabs, and no forecast of whether or where a film grows, even where the methods agree. A rule that we built on such steps called 22 of 50 published cases of selective deposition rightly (44%), where always saying “no selectivity” gets 25."], "members": [{"member": "amorphous Al₂O₃ with 7.2 OH per nm²", "note": "One of the face's protons moved to, or well towards, another atom under the bound molecule. The binding includes that, and no barrier to it was searched for.", "r²SCAN+rVV10": -1.33, "rev-vdW-DF2": -1.04, "optB88-vdW": -1.24, "HSE06-D3(BJ)": -1.37, "ωB97M-V": -1.36}, {"member": "amorphous HfO₂ with 6.7 OH per nm²", "r²SCAN+rVV10": -1.26, "rev-vdW-DF2": -0.95, "optB88-vdW": -1.16, "HSE06-D3(BJ)": -1.37, "ωB97M-V": -1.26}, {"member": "amorphous SiO₂ with 4.1 OH per nm²", "r²SCAN+rVV10": -0.85, "rev-vdW-DF2": -0.62, "optB88-vdW": -0.82, "HSE06-D3(BJ)": -0.8, "ωB97M-V": -0.85}, {"member": "bare TiN(100)", "r²SCAN+rVV10": -1.48, "rev-vdW-DF2": -1.13, "optB88-vdW": -1.27}]}, {"quantity": "the energy of the fastest reaction's top, from the reactants, in eV", "methods_and_checks": ["Plane-wave PAW DFT on slabs in the DFT code. Learned potentials proposed the structures, r²SCAN+rVV10 converged them, and any other method is a single point on those. Energies have no zero-point terms. The fastest of the searched reactions is taken for each member, by transition-state theory at 250 °C and 10 Pa, so its sort can change along the series. No rate can exceed the gas's collisions with a site. A star marks what is bound to the surface, and an amorphous face is one small patch, whose sites may not be typical. A product can fall back until its by-product leaves, or until a further step uses it up, which is assumed to take a second. An H atom that splits off an arriving molecule on a metal is assumed not to return. This method's transition states missed our check against measurements: r²SCAN+rVV10 put 18 of 19, mostly of small molecules on silicon and metals, lower against the gas than experiments do, and was off by 0.38 eV on average (76% of their mean size, or 3.7 decades in a rate at 250 °C), and rev-vdW-DF2 by 0.30 eV (59%). A second check judged r²SCAN+rVV10's mean errors by pass marks that we fixed beforehand. Its measurements are mostly of small molecules, and its desorptions mostly of weakly bound ones, near 200 K. The 55 free-energy barriers to desorption from metals were 22% off, mostly too high, which passes, but is no better than guessing one value for all (rev-vdW-DF2 was 30% off, mostly too low, and misses). Without Au and Ag r²SCAN+rVV10's error is 32%, which would miss. The 31 on bare oxides and graphite were 18% off, which passes (rev-vdW-DF2 was 29% off, and misses). The 20 prefactors of desorption were 1.5 decades off, mostly too high, which only just passes, but is no better than guessing one value for all. The 16 free-energy barriers to a first reaction on metals were 26% off, mostly too low, which misses (rev-vdW-DF2 was 26% off, mostly too low, and misses). The 14 free-energy barriers to a layer's decomposition on metals were 51% off, mostly too high, which misses, and is no better than guessing one value for all (rev-vdW-DF2 was 50% off, and misses). The worst was four times too high, in a perfect layer that left its fragments no free site, and 3 more layers gave no value. The 10 chances that a precursor reacts at a collision were 4.2 decades off, too high in 8, which misses, and is no better than guessing one value for all (rev-vdW-DF2 was 4.0 decades off, too high in 8, and misses). About half of those references are our estimates from the dose that saturates a face, whereas the calculation is for its best site. The 12 chances that H₂ or CH₄ reacts at a collision with a metal were 1.6 decades off, too high in 12, which passes (rev-vdW-DF2 was 1.0 decades off, too high in 10, and passes). The 43 full layers' densities were 27% off, which misses. On metals the outcome was right for 42 of 43 molecules that react on heating, and 18 of 27 that leave whole, which misses. Another 5 of its slowest cases hadn't ended. No rate was checked for a precursor of Mo, Ru or Hf, on a native oxide, or for any precursor on a layer. These are calculated steps on ideal slabs, and no forecast of whether or where a film grows, even where the methods agree. A rule that we built on such steps called 22 of 50 published cases of selective deposition rightly (44%), where always saying “no selectivity” gets 25."], "members": [{"member": "amorphous Al₂O₃ with 7.2 OH per nm²", "note": "O–H* + InMe₃ → O–InMe₂* + CH₄. One of the face's protons moved to, or well towards, another atom under the bound molecule. The binding includes that, and no barrier to it was searched for.", "r²SCAN+rVV10": -0.94, "rev-vdW-DF2": -0.69, "optB88-vdW": -0.88, "HSE06-D3(BJ)": -0.83, "ωB97M-V": -0.77}, {"member": "amorphous HfO₂ with 6.7 OH per nm²", "note": "O–H* + InMe₃ → O–InMe₂* + CH₄.", "r²SCAN+rVV10": -0.82, "rev-vdW-DF2": -0.56, "optB88-vdW": -0.74, "HSE06-D3(BJ)": -0.84, "ωB97M-V": -0.59}, {"member": "amorphous SiO₂ with 4.1 OH per nm²", "note": "O–H* + InMe₃ → O–InMe₂* + CH₄.", "r²SCAN+rVV10": -0.62, "rev-vdW-DF2": -0.5, "optB88-vdW": -0.67, "HSE06-D3(BJ)": -0.57, "ωB97M-V": -0.41}, {"member": "bare TiN(100)", "note": "InMe₃ → InMe₂* + Me*.", "r²SCAN+rVV10": -0.85, "rev-vdW-DF2": -0.5, "optB88-vdW": -0.67}]}, {"quantity": "the fastest reaction's barrier from the bound molecule, in eV", "methods_and_checks": ["Plane-wave PAW DFT on slabs in the DFT code. Learned potentials proposed the structures, r²SCAN+rVV10 converged them, and any other method is a single point on those. Energies have no zero-point terms. The fastest of the searched reactions is taken for each member, by transition-state theory at 250 °C and 10 Pa, so its sort can change along the series. No rate can exceed the gas's collisions with a site. A star marks what is bound to the surface, and an amorphous face is one small patch, whose sites may not be typical. A product can fall back until its by-product leaves, or until a further step uses it up, which is assumed to take a second. An H atom that splits off an arriving molecule on a metal is assumed not to return. This method's transition states missed our check against measurements: r²SCAN+rVV10 put 18 of 19, mostly of small molecules on silicon and metals, lower against the gas than experiments do, and was off by 0.38 eV on average (76% of their mean size, or 3.7 decades in a rate at 250 °C), and rev-vdW-DF2 by 0.30 eV (59%). A second check judged r²SCAN+rVV10's mean errors by pass marks that we fixed beforehand. Its measurements are mostly of small molecules, and its desorptions mostly of weakly bound ones, near 200 K. The 55 free-energy barriers to desorption from metals were 22% off, mostly too high, which passes, but is no better than guessing one value for all (rev-vdW-DF2 was 30% off, mostly too low, and misses). Without Au and Ag r²SCAN+rVV10's error is 32%, which would miss. The 31 on bare oxides and graphite were 18% off, which passes (rev-vdW-DF2 was 29% off, and misses). The 20 prefactors of desorption were 1.5 decades off, mostly too high, which only just passes, but is no better than guessing one value for all. The 16 free-energy barriers to a first reaction on metals were 26% off, mostly too low, which misses (rev-vdW-DF2 was 26% off, mostly too low, and misses). The 14 free-energy barriers to a layer's decomposition on metals were 51% off, mostly too high, which misses, and is no better than guessing one value for all (rev-vdW-DF2 was 50% off, and misses). The worst was four times too high, in a perfect layer that left its fragments no free site, and 3 more layers gave no value. The 10 chances that a precursor reacts at a collision were 4.2 decades off, too high in 8, which misses, and is no better than guessing one value for all (rev-vdW-DF2 was 4.0 decades off, too high in 8, and misses). About half of those references are our estimates from the dose that saturates a face, whereas the calculation is for its best site. The 12 chances that H₂ or CH₄ reacts at a collision with a metal were 1.6 decades off, too high in 12, which passes (rev-vdW-DF2 was 1.0 decades off, too high in 10, and passes). The 43 full layers' densities were 27% off, which misses. On metals the outcome was right for 42 of 43 molecules that react on heating, and 18 of 27 that leave whole, which misses. Another 5 of its slowest cases hadn't ended. No rate was checked for a precursor of Mo, Ru or Hf, on a native oxide, or for any precursor on a layer. These are calculated steps on ideal slabs, and no forecast of whether or where a film grows, even where the methods agree. A rule that we built on such steps called 22 of 50 published cases of selective deposition rightly (44%), where always saying “no selectivity” gets 25."], "members": [{"member": "amorphous Al₂O₃ with 7.2 OH per nm²", "note": "O–H* + InMe₃ → O–InMe₂* + CH₄. One of the face's protons moved to, or well towards, another atom under the bound molecule. The binding includes that, and no barrier to it was searched for.", "r²SCAN+rVV10": 0.39, "rev-vdW-DF2": 0.35, "optB88-vdW": 0.36, "HSE06-D3(BJ)": 0.54, "ωB97M-V": 0.58}, {"member": "amorphous HfO₂ with 6.7 OH per nm²", "note": "O–H* + InMe₃ → O–InMe₂* + CH₄.", "r²SCAN+rVV10": 0.43, "rev-vdW-DF2": 0.4, "optB88-vdW": 0.42, "HSE06-D3(BJ)": 0.54, "ωB97M-V": 0.67}, {"member": "amorphous SiO₂ with 4.1 OH per nm²", "note": "O–H* + InMe₃ → O–InMe₂* + CH₄.", "r²SCAN+rVV10": 0.23, "rev-vdW-DF2": 0.13, "optB88-vdW": 0.14, "HSE06-D3(BJ)": 0.23, "ωB97M-V": 0.44}, {"member": "bare TiN(100)", "note": "InMe₃ → InMe₂* + Me*.", "r²SCAN+rVV10": 0.64, "rev-vdW-DF2": 0.64, "optB88-vdW": 0.6}], "agreement": {"margin": 0.03, "all methods": {"on_each_member's_sign": {"agree": 4, "disagree": 0}, "on_each_pair's_order": {"agree": 5, "disagree": 0, "too_close_to_tell": 1}}, "rev-vdW-DF2 against r²SCAN+rVV10": {"on_each_member's_sign": {"agree": 4, "disagree": 0}, "on_each_pair's_order": {"agree": 6, "disagree": 0}, "mean_difference": -0.0425, "mean_absolute_difference_as_percent_of_the_mean_size": 10.1, "mean_absolute_difference_in_changes_between_members_as_percent_of_their_mean_size": 24.4}, "optB88-vdW against r²SCAN+rVV10": {"on_each_member's_sign": {"agree": 4, "disagree": 0}, "on_each_pair's_order": {"agree": 6, "disagree": 0}, "mean_difference": -0.0425, "mean_absolute_difference_as_percent_of_the_mean_size": 10.1, "mean_absolute_difference_in_changes_between_members_as_percent_of_their_mean_size": 19.7}, "HSE06-D3(BJ) against r²SCAN+rVV10": {"on_each_member's_sign": {"agree": 3, "disagree": 0}, "on_each_pair's_order": {"agree": 2, "disagree": 0, "too_close_to_tell": 1}, "mean_difference": 0.0867, "mean_absolute_difference_as_percent_of_the_mean_size": 24.8, "mean_absolute_difference_in_changes_between_members_as_percent_of_their_mean_size": 75.0}, "ωB97M-V against r²SCAN+rVV10": {"on_each_member's_sign": {"agree": 3, "disagree": 0}, "on_each_pair's_order": {"agree": 3, "disagree": 0}, "mean_difference": 0.213, "mean_absolute_difference_as_percent_of_the_mean_size": 61.0, "mean_absolute_difference_in_changes_between_members_as_percent_of_their_mean_size": 25.0}}}, {"quantity": "the fastest reaction's effective free-energy barrier G at 250 °C and 10 Pa, in eV, such that its rate for a site is (kT/h) exp(−G/kT)", "methods_and_checks": ["Plane-wave PAW DFT on slabs in the DFT code. Learned potentials proposed the structures, r²SCAN+rVV10 converged them, and any other method is a single point on those. Energies have no zero-point terms. The fastest of the searched reactions is taken for each member, by transition-state theory at 250 °C and 10 Pa, so its sort can change along the series. No rate can exceed the gas's collisions with a site. A star marks what is bound to the surface, and an amorphous face is one small patch, whose sites may not be typical. A product can fall back until its by-product leaves, or until a further step uses it up, which is assumed to take a second. An H atom that splits off an arriving molecule on a metal is assumed not to return. This method's transition states missed our check against measurements: r²SCAN+rVV10 put 18 of 19, mostly of small molecules on silicon and metals, lower against the gas than experiments do, and was off by 0.38 eV on average (76% of their mean size, or 3.7 decades in a rate at 250 °C), and rev-vdW-DF2 by 0.30 eV (59%). A second check judged r²SCAN+rVV10's mean errors by pass marks that we fixed beforehand. Its measurements are mostly of small molecules, and its desorptions mostly of weakly bound ones, near 200 K. The 55 free-energy barriers to desorption from metals were 22% off, mostly too high, which passes, but is no better than guessing one value for all (rev-vdW-DF2 was 30% off, mostly too low, and misses). Without Au and Ag r²SCAN+rVV10's error is 32%, which would miss. The 31 on bare oxides and graphite were 18% off, which passes (rev-vdW-DF2 was 29% off, and misses). The 20 prefactors of desorption were 1.5 decades off, mostly too high, which only just passes, but is no better than guessing one value for all. The 16 free-energy barriers to a first reaction on metals were 26% off, mostly too low, which misses (rev-vdW-DF2 was 26% off, mostly too low, and misses). The 14 free-energy barriers to a layer's decomposition on metals were 51% off, mostly too high, which misses, and is no better than guessing one value for all (rev-vdW-DF2 was 50% off, and misses). The worst was four times too high, in a perfect layer that left its fragments no free site, and 3 more layers gave no value. The 10 chances that a precursor reacts at a collision were 4.2 decades off, too high in 8, which misses, and is no better than guessing one value for all (rev-vdW-DF2 was 4.0 decades off, too high in 8, and misses). About half of those references are our estimates from the dose that saturates a face, whereas the calculation is for its best site. The 12 chances that H₂ or CH₄ reacts at a collision with a metal were 1.6 decades off, too high in 12, which passes (rev-vdW-DF2 was 1.0 decades off, too high in 10, and passes). The 43 full layers' densities were 27% off, which misses. On metals the outcome was right for 42 of 43 molecules that react on heating, and 18 of 27 that leave whole, which misses. Another 5 of its slowest cases hadn't ended. No rate was checked for a precursor of Mo, Ru or Hf, on a native oxide, or for any precursor on a layer. These are calculated steps on ideal slabs, and no forecast of whether or where a film grows, even where the methods agree. A rule that we built on such steps called 22 of 50 published cases of selective deposition rightly (44%), where always saying “no selectivity” gets 25."], "members": [{"member": "amorphous Al₂O₃ with 7.2 OH per nm²", "note": "O–H* + InMe₃ → O–InMe₂* + CH₄. In r²SCAN+rVV10 that rate is 10^4.3 s⁻¹. One of the face's protons moved to, or well towards, another atom under the bound molecule. The binding includes that, and no barrier to it was searched for.", "r²SCAN+rVV10": 0.91, "rev-vdW-DF2": 0.91, "optB88-vdW": 0.91, "HSE06-D3(BJ)": 0.91, "ωB97M-V": 0.91}, {"member": "amorphous HfO₂ with 6.7 OH per nm²", "note": "O–H* + InMe₃ → O–InMe₂* + CH₄. In r²SCAN+rVV10 that rate is 10^4.3 s⁻¹.", "r²SCAN+rVV10": 0.91, "rev-vdW-DF2": 0.96, "optB88-vdW": 0.91, "HSE06-D3(BJ)": 0.91, "ωB97M-V": 0.94}, {"member": "amorphous SiO₂ with 4.1 OH per nm²", "note": "O–H* + InMe₃ → O–InMe₂* + CH₄. In r²SCAN+rVV10 that rate is 10^4.2 s⁻¹.", "r²SCAN+rVV10": 0.92, "rev-vdW-DF2": 0.97, "optB88-vdW": 0.91, "HSE06-D3(BJ)": 0.93, "ωB97M-V": 1.05}, {"member": "bare TiN(100)", "note": "InMe₃ → InMe₂* + Me*. No value is given, since a reaction is crossed far faster than any lasts, so that the rate would rest on what happens next."}]}]}